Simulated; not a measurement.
{"formula": "Gd3S4", "space_group": "I-43d", "property": "electric field gradients and quadrupole couplings", "method": {"name": "r²SCAN", "program": "dft", "known_error": "In our tests on 74 crystals, none a known magnet or with a U, 83 quadrupole couplings lay typically 10% from the measured ones, but small ones can be far off, and in four salts with nearly degenerate d orbitals Fe's Mössbauer splittings were mostly 1.6 to 3 times too large."}, "notes": ["The gradients are for atoms at rest. Vzz is the tensor's principal value of largest size. A coupling is the size of eQVzz/h, for the isotope's tabulated quadrupole moment Q (Stone, IAEA, INDC(NDS)-0833, 2021).", "Spin–orbit coupling is left out, which can move the gradients at and beside Gd. In our tests it moved some heavy elements' by next to nothing, and Bi's in Bi₂Se₃ by over half.", "The gradient at Gd is less sure than the known error says: in our tests on three metals, Gd's was 0.4 to 1.6 times the measured one.", "The remaining notes are on the crystal's structure and ground state.", "A real form can lie above another if it is made at high pressure or temperature. DFT can also misrank two forms, as r²SCAN puts rutile above anatase, and hcp Co above bcc.", "r²SCAN can choose the wrong magnetic order in a metal."], "caution": "Some of these results are doubtful; see the notes after them.", "values": {"sites": {"Gd": {"Vzz_1e21_V_per_m2": 10.5, "asymmetry": 0.09, "isotope": "155Gd", "quadrupole_coupling_size_MHz": 322, "highest_NQR_line_MHz": 161}, "S": {"Vzz_1e21_V_per_m2": 1.59, "asymmetry": 0.02, "Vzz_axis": "along ⟨111⟩", "isotope": "33S", "quadrupole_coupling_size_MHz": 2.67, "highest_NQR_line_MHz": 1.34}}}, "structure": {"cell": {"a": 8.402}, "sites": [["Gd", "12a", 0.375, 0, 0.25], ["S", "16c", 0.0717, 0.0717, 0.0717]], "relaxed_in": "r²SCAN", "starting_structure": "a calculated one from the Materials Project"}, "ground_state": {"method": "r²SCAN", "program": "dft", "energy_above_hull_meV_per_atom": 55, "magnetic_order": "antiferromagnetic", "kind_of_order_is_decided_in_this_method": false}, "notes_on_the_results": {"notes": ["Among the atoms of S, Vzz lies along 8 different directions.", "By Löwdin's projections, S's p orbital along the axis of Vzz holds 1.56 electrons, and the two across it 1.58 each on average. These counts move charge from anions to cations, so they compare only between sites with like neighbours, and to about 0.03 electron. In our tests an imbalance of under 0.2 electron followed the gradient poorly.", "At Gd, a coarser mesh of k-points may change the gradient by up to a quarter, or by 0.04 × 10²¹ V/m² where it is small.", "The gradients are those of the magnetic state, whose order, uneven filling of the orbitals or slight distortion can give a site a gradient or an asymmetry that the structure's symmetry forbids. Where it makes a site's atoms differ, the largest is given. Vzz runs from +9.6 to +10.5 at Gd. An NQR line leaves out the hyperfine field of that order, which would split it.", "The remaining notes are on the crystal's structure and ground state.", "Another structure of this formula, one built by analogy with a form of Lu₃S₄, in space group I4/mmm, lies 13 meV per atom below the crystal.", "The magnetic order is undecided, since the lowest states are too close to rank with confidence."]}, "run_times": {"this_property": ["r²SCAN single point with electric field gradients, 2 runs (28 atoms, spin-polarised): 3.5 min (96 k-points) and 7.3 min (180 k-points) on 16 vCPUs (AMD EPYC).", "r²SCAN single point (28 atoms, 256 k-points, spin-polarised): 25 min on 16 vCPUs (AMD EPYC).", "Together these used 9.4 vCPU-hours."]}}